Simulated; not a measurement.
{"formula": "BaBe2CoF8", "space_group": "C2/m", "property": "effective masses", "method": {"name": "r²SCAN+U without spin–orbit coupling or phonons, as the bare bands' conductivity masses, averaged over each edge's carriers at 300 K", "program": "The DFT code and BoltzTraP2 26.3.1"}, "notes": ["A carrier's mass is the harmonic mean over directions.", "The distance to the next band is the least at one k-point, among the states within 0.1 eV of the edge.", "A density-of-states mass is that of one band with both spins which would hold as many carriers.", "The moments are held in their order, which a real crystal may have lost at 300 K. Another order, even of nearly the same energy, can halve or double a heavy mass.", "Values are capped at 50 mₑ. A heavier mass is only rough, and the interpolation's noise can make it far too light.", "These masses can depend strongly on the U, and with the same U two codes differed by a quarter in one of our tests. Real carriers in such a crystal may hop as small polarons, which are left out.", "Coordinates of k are in the reciprocal axes of the conventional cell.", "The remaining notes are on the crystal's structure and ground state.", "In our tests on five chlorides and bromides, the gap in r²SCAN with a U was up to 1.5 eV too narrow. We have tested no fluoride, whose gap may be several eV too narrow.", "r²SCAN+U can choose the wrong magnetic order, or give one to a crystal that really has none."], "caution": "Some of these results are doubtful; see the notes after them.", "structure": {"cell": {"a": 8.06, "b": 5.272, "c": 7.686, "beta": 95.42}, "sites": [["Ba", "2a", 0, 0, 0], ["Be", "4i", 0.3767, 0, 0.7123], ["Co", "2c", 0, 0, 0.5], ["F", "4i", 0.2427, 0, 0.5605], ["F", "4i", 0.3153, 0, 0.9], ["F", "8j", 0.0139, 0.2575, 0.2974]], "relaxed_in": "r²SCAN+U (U = 2.3 eV on Co)", "starting_structure": "a calculated one from the Alexandria database"}, "values": {"electron_mass_mₑ": "over 50", "electron_masses_by_direction_mₑ": {"along a": "over 50", "along b": "over 50", "normal to the ab plane": "over 50"}, "electron_density_of_states_mass_mₑ": 21, "effective_density_of_conduction_states_at_300_K_per_cm3": 2.4e+21, "conduction_bottom_at": "zone-boundary point k = (1, 0, 0)", "distance_to_the_next_conduction_band_of_its_spin_eV": 1.0, "distance_to_the_conduction_bottom_of_the_other_spin_eV": 1.27, "hole_mass_mₑ": "over 50", "hole_masses_by_direction_mₑ": {"along a": "over 50", "along b": "over 50", "normal to the ab plane": "over 50"}, "hole_density_of_states_mass_mₑ": 20, "effective_density_of_valence_states_at_300_K_per_cm3": 2.2e+21, "valence_top_at": "zone-boundary point k = (0, 0, 0.5)", "distance_to_the_next_valence_band_of_its_spin_eV": 0.09, "distance_to_the_valence_top_of_the_other_spin_eV": 0.95}, "ground_state": {"method": "r²SCAN+U", "program": "dft", "energy_above_hull_meV_per_atom": 38, "magnetic_order": "ferromagnetic", "kind_of_order_is_decided_in_this_method": false}, "notes_on_the_results": {"notes": ["Electrons, whose edge lies at the zone-boundary point k = (1, 0, 0): 63 mₑ along a, 140 along b and 4800 normal to the ab plane, with a harmonic mean of 130. Their density-of-states mass, that of one band with both spins which would hold as many carriers as all their valleys do, is 20.8 mₑ. At the edge's own wavevector, the next band of its spin lies 1.10 eV higher. Among the states within 0.1 eV of the edge, that vertical distance falls to about 1.00 eV. The other spin's edge lies about 1.27 eV higher.", "Holes, whose edge lies at the zone-boundary point k = (0, 0, 0.5): 54 mₑ along a, 130 along b and 1100 normal to the ab plane, with a harmonic mean of 110. Their density-of-states mass, that of one band with both spins which would hold as many carriers as all their valleys do, is 19.7 mₑ. At the edge's own wavevector, the next band of its spin lies 0.20 eV lower. Among the states within 0.1 eV of the edge, that vertical distance falls to about 0.09 eV. The other spin's edge lies about 0.95 eV lower.", "The remaining notes are on the crystal's structure and ground state.", "The magnetic order is undecided, since the lowest states are too close to rank with confidence."], "on_the_method": {"known_error": "We have no test on magnets or on bands as narrow as its electrons' and holes', whose masses depend strongly on the functional and the U, and whose real carriers often hop as small polarons."}}, "run_times": {"this_property": ["r²SCAN+U single point with band energies, 4 runs (12 atoms, 256 k-points, spin-polarised): from 21 s (bands at 105 k-points) to 34 s (bands at 320 k-points) on 16 vCPUs (Intel Xeon), summing to 1.8 min.", "BoltzTraP2, band interpolation and Boltzmann transport (12 atoms, 3 bands, 105 irreducible k-points): 4 s on 4 vCPUs (AMD EPYC).", "Together these used 29 vCPU-minutes."]}}